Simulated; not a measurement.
{"formula": "CaLa2I6", "space_group": "C2/m", "property": "Bader charges", "method": {"name": "r²SCAN+rVV10, with Bader's analysis of the density", "program": "our DFT code", "known_error": "In our tests on over 100 crystals, our DFT code's and VASP's mean charges of an element differed by 0.01 e in the median, and by about 0.3 e at most, in perchlorates, where our DFT code's match a calculation with all the electrons."}, "notes": ["A Bader charge is not an oxidation state: in a salt it's usually smaller, and in an alloy it also counts how the atoms share the space.", "Our own script averages the atoms' charges, and gives any maximum of the density on a bond between two like atoms of a non-metal or metalloid to those atoms.", "The values leave out spin–orbit coupling.", "The remaining notes are on the crystal's structure and ground state.", "r²SCAN+rVV10 can choose the wrong magnetic order, or give one to a crystal that really has none."], "caution": "The crystal's structure or ground state is in some doubt; see the notes after the results.", "values": {"mean_charges_e": {"Ca": 1.51, "La": 1.4, "I": -0.72}, "mean_basin_volumes_Å3": {"Ca": 14.4, "La": 26.6, "I": 49.8}}, "structure": {"cell": {"a": 16.733, "b": 4.317, "c": 10.631, "beta": 106.58}, "sites": [["Ca", "2a", 0, 0, 0], ["La", "4i", 0.3171, 0, 0.6398], ["I", "4i", 0.0294, 0, 0.3049], ["I", "4i", 0.3242, 0, 0.3366], ["I", "4i", 0.3612, 0, 0.9655]], "relaxed_in": "r²SCAN+rVV10", "starting_structure": "a calculated one from the Alexandria database"}, "ground_state": {"method": "r²SCAN+rVV10", "program": "our DFT code", "energy_above_hull_meV_per_atom": 28, "magnetic_order": "antiferromagnetic", "kind_of_order_is_decided_in_this_method": false}, "notes_on_the_results": {"notes": ["The remaining notes are on the crystal's structure and ground state.", "The magnetic order is undecided, since the lowest states are too close to rank with confidence.", "The gap depends on the order: in r²SCAN+rVV10 and on the same k-points, another state, with a net moment of 2.0 μB per formula unit, has a gap that is 0.12 eV narrower.", "The ground state's band edges weren't searched for again with spin–orbit coupling, so its gap with that may be too wide.", "In r²SCAN+rVV10, a gap as narrow as this crystal's is often half the real one, or less."]}, "run_times": {"this_property": ["Our DFT code, r²SCAN+rVV10 single point with Bader charges (18 atoms, 60 k-points, spin-polarised): 72 s on 16 vCPUs (Intel Xeon)."]}}